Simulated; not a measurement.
{"formula": "Rb4Ac3PuO8", "space_group": "R-3m", "property": "magnetic ground state among collinear orders", "method": {"name": "r²SCAN", "program": "dft", "known_error": "On compounds of Ce, Yb and the actinides in our tests, it told rightly whether a magnet has a net moment or is an antiferromagnet in 29 of 41, and gave moments to 30 of 43 that have no magnetic order."}, "notes": ["The moments are spins alone, and a site's is that within a sphere whose radius is about 0.4 of its atom's shortest bond.", "The values with spin–orbit coupling rest on a further run, with no atom moved and the spins started along c. All the others leave it out. A small change in an actinide's spin doesn't show that the coupling matters little.", "A partly filled 5f shell has several states in r²SCAN, and a calculation can end in one that is up to 0.1 eV per atom above the lowest, with another gap and another ranking of the magnetic orders.", "The moments on plutonium are the spins alone, without the orbital moment, which opposes the spin and is usually as large or larger. The real moments on plutonium, and their order, may be quite different, or they may vanish. With five 5f electrons plutonium's real moment is about 1 μB at most, and with six it is zero, so a larger spin here doesn't mean a larger real moment.", "r²SCAN puts the filled 5f levels of plutonium too high and the empty ones too low, so the real gap may be much wider than r²SCAN's, as it was by 1.5 to 2 eV in our tests of three dioxides.", "With spin–orbit coupling a gap in r²SCAN is usually too narrow, so it needn't be nearer the real one than the gap without."], "caution": "Some of these results are doubtful; see the notes after them.", "values": {"magnetic_order": "ferromagnetic", "kind_of_order_is_decided_in_this_method": false, "net_moment_μB_per_formula_unit": 5.0, "magnetisation_T": 0.18, "site_moments_μB": {"Pu": 4.45}, "with_spin_orbit": {"sizes_of_spin_moments_μB": {"Pu": 4.28}, "net_spin_moment_μB_per_formula_unit": 4.85}, "without_it_on_the_same_k_points": {"sizes_of_spin_moments_μB": {"Pu": 4.45}, "net_spin_moment_μB_per_formula_unit": 5.0}, "list_of_orders_from_another_structure_or_filling": [{"order": "parallel spins", "energy_meV_per_magnetic_atom": 0}, {"order": "spins opposed in none of the Pu–Pu pairs at 7.63 Å and all at 7.90 Å", "energy_meV_per_magnetic_atom": 0.0}, {"order": "spins opposed in 2/3 of the Pu–Pu pairs at 7.63 Å and 2/3 at 7.90 Å", "energy_meV_per_magnetic_atom": 0.7}, {"order": "spins opposed in 2/3 of the Pu–Pu pairs at 7.63 Å and 1/3 at 7.90 Å", "energy_meV_per_magnetic_atom": 0.8}]}, "structure": {"cell": {"a": 7.626, "c": 19.69}, "sites": [["Rb", "3a", 0, 0, 0], ["Rb", "9e", 0.5, 0, 0], ["Ac", "9d", 0.5, 0, 0.5], ["Pu", "3b", 0, 0, 0.5], ["O", "6c", 0, 0, 0.2294], ["O", "18h", 0.1603, 0.8397, 0.5612]], "relaxed_in": "r²SCAN", "starting_structure": "a calculated one from the Alexandria database"}, "ground_state": {"method": "r²SCAN", "program": "dft", "energy_above_hull_meV_per_atom": 23}, "notes_on_the_results": {"notes": ["By their coarse meshes of k-points, the list's energies can be several meV off.", "The runs in the list of orders had another structure, spin state or filling of the orbitals than the ground state, so their energies don't measure the coupling of its spins.", "The magnetic order is undecided, since the lowest states are too close to rank with confidence. One of them has opposed spins and no net moment, and the values are for another. The spins lie 7.6 Å or more apart and hardly couple, so they would be paramagnetic at all but the lowest temperatures.", "This is the lowest state found from ten collinear starts. The list's distances and energies, per Pu, are from rougher runs with fewer k-points, on one structure close to the final one. With the two compared states relaxed and with the full k-points, the best other state lies 0.1 meV per Pu higher. In the rougher runs, an opposed order at +0.7 meV per Pu has a gap in r²SCAN that is 0.06 eV wider than parallel spins'.", "Parallel spins gain 266 meV per Pu on leaving the crystal's symmetry, under which the electrons share a degenerate level's orbitals equally. That comes from filling some of those orbitals rather than others, together with the distortion, and mostly from the filling if the atoms hardly move.", "Spin–orbit coupling, which the search of orders leaves out, splits an f shell's levels by itself, so the real crystal may gain nothing by distorting.", "A distortion to a lower symmetry shifts atoms by up to 0.01 Å, which is averaged out in the structure that is given. Before that averaging, Pu has 6 O (4 at 2.43 and 2 at 2.45 Å)."]}}